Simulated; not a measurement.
{"formula": "Cu2BeSnS4", "space_group": "I-42m", "property": "Raman spectrum", "method": {"name": "harmonic modes at Γ, from force constants, Born charges and Raman tensors by perturbation theory in r²SCAN, with Placzek's formula for a powder's areas at 532 nm and 300 K, off resonance", "program": "The DFT code, with our own scripts for the modes, their symmetries and their areas", "known_error": "In our tests on 40 insulators, half of 110 measured Raman lines were met within 1.4%, and nine in ten within 7%."}, "notes": ["Strongest means of largest area. Widths aren't calculated, and a narrow line may stand taller.", "Only a few kinds of bond are examined in naming a mode's motion, so it may also stretch others.", "The values leave out spin–orbit coupling.", "The remaining notes are on the crystal's structure and ground state.", "r²SCAN puts Cu's and Ag's filled d levels too high, so such a compound's gap is typically 0.6 to 1.1 eV too narrow, and can close."], "caution": "Some of these results are doubtful; see the notes after them.", "structure": {"cell": {"a": 5.23, "c": 10.712}, "sites": [["Cu", "4d", 0, 0.5, 0.25], ["Be", "2a", 0, 0, 0], ["Sn", "2b", 0, 0, 0.5], ["S", "8i", 0.2243, 0.2243, 0.1255]], "relaxed_in": "r²SCAN", "starting_structure": "a calculated one, made by putting other elements into a structure from the Materials Project or the Crystallography Open Database and relaxing it with the learned potential PET-OMat"}, "values": {"lines_allowed_by_symmetry": 14, "strongest_line_cm-1": null, "strongest_line_percent_of_area": null, "strongest_line_efficiency_1e-9_per_cm_per_sr": null, "total_efficiency_1e-9_per_cm_per_sr": null, "lines": [{"frequency_cm-1": 84, "symmetry": "E", "area_percent_of_strongest": null, "kinetic_energy_and_motion": "Cu 45%, Sn 40%, S 15%"}, {"frequency_cm-1": 92, "symmetry": "B1", "area_percent_of_strongest": null, "kinetic_energy_and_motion": "Cu 90%"}, {"frequency_cm-1": 116, "symmetry": "E", "area_percent_of_strongest": null, "kinetic_energy_and_motion": "Cu 90%"}, {"frequency_cm-1": 125, "symmetry": "B2", "area_percent_of_strongest": null, "kinetic_energy_and_motion": "Sn 54%, Cu 27%"}, {"frequency_cm-1": 196, "symmetry": "B2", "area_percent_of_strongest": null, "kinetic_energy_and_motion": "S 51%, Cu 39%"}, {"frequency_cm-1": 219, "symmetry": "E", "area_percent_of_strongest": null, "kinetic_energy_and_motion": "S 63%, Cu 21%"}, {"frequency_cm-1": 274, "symmetry": "E", "area_percent_of_strongest": null, "kinetic_energy_and_motion": "S 85%"}, {"frequency_cm-1": 313, "symmetry": "A1", "area_percent_of_strongest": null, "kinetic_energy_and_motion": "S 100%"}, {"frequency_cm-1": 321, "symmetry": "B1", "area_percent_of_strongest": null, "kinetic_energy_and_motion": "S 90%"}, {"frequency_cm-1": 327, "symmetry": "A1", "area_percent_of_strongest": null, "kinetic_energy_and_motion": "S 100%"}, {"frequency_cm-1": 331, "symmetry": "E", "area_percent_of_strongest": null, "kinetic_energy_and_motion": "S 82%, Sn 17%"}, {"frequency_cm-1": 348, "symmetry": "B2", "area_percent_of_strongest": null, "kinetic_energy_and_motion": "S 87%"}, {"frequency_cm-1": 462, "symmetry": "E", "area_percent_of_strongest": null, "kinetic_energy_and_motion": "Be 88%; stretches Be–S"}, {"frequency_cm-1": 544, "symmetry": "B2", "area_percent_of_strongest": null, "kinetic_energy_and_motion": "Be 85%; stretches Be–S"}], "optical_modes_by_where_symmetry_allows_them": {"Raman": "2A1 + 2B1", "Raman and infrared": "4B2 + 6E", "neither Raman nor infrared": "A2"}, "mean_electronic_permittivity": 8.93}, "ground_state": {"method": "r²SCAN", "program": "dft", "energy_above_hull_meV_per_atom": 26, "magnetic_order": "none"}, "notes_on_the_results": {"notes": ["In r²SCAN the least direct gap is only 0.34 eV, under our limit of 0.7 eV, below which a response of third order depends strongly on the gap, and may not be converged. So the lines' areas are unsettled, and nothing that rests on them counts as a value.", "By the unsettled areas, the line of largest area, at 313 cm⁻¹ and of symmetry A1, has an efficiency of 106490 × 10⁻⁹ per cm and steradian, and 58% of the area of all the transverse lines. Together, they have 184903 × 10⁻⁹ per cm and steradian.", "In the vibration at 313 cm⁻¹, with the largest move of an atom taken as 0.1 Å, the first-order changes of length include +0.08 Å for Be–S (2.13 Å long) and −0.08 Å for Sn–S (2.44 Å long).", "With a least direct gap of only 0.34 eV in r²SCAN, the Raman strengths are rough, and in our test a gap of 1.2 eV gave ZnO the wrong strongest line. They grow fast as a gap narrows, so any error in the gap shows in them, and a laser of 2.33 eV that is near the real gap, or above it, gives other strengths, by resonance.", "Polar modes are given at their transverse frequencies, with only the Raman area that is scattered within about 15 cm⁻¹ of those. Their longitudinal and oblique waves scatter at other frequencies, up to 557 cm⁻¹, and are left out of the lines, the total and the shares.", "A separate calculation of its harmonic spectrum, by frozen waves, found no imaginary mode at its own wavevectors."]}, "run_times": {"this_property": ["r²SCAN DFPT Γ-point phonons, permittivity and Born charges with their ground state (8 atoms, 245 k-points, further k-points of its own for the field's response): 48 s on 16 vCPUs (AMD EPYC).", "r²SCAN DFPT Raman tensors and χ⁽²⁾ with their ground state (8 atoms, 5×5×5 k-mesh, 8×8×8 k-mesh for the density and further k-points of its own for the field's response): 6.0 min on 16 vCPUs (AMD EPYC).", "Together these used 1.8 vCPU-hours."]}}